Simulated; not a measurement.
{"material": "amorphous SiO₂/largely crystalline HfO₂ with an oxide layer of 75% Ga and 25% Ba", "family": "dipole layers between amorphous silica and largely crystalline hafnia", "design": {"dopant": "Ga", "codopant": "Ba", "share": 25}, "added_cations_1e14_per_cm2": {"Ba": 1.81, "Ga": 5.44}, "method": "Learned potentials made this structure. NEP89 quenched the two films, and PET-MAD relaxed them, and then, with every mass set to 25 u, melted the middle of the stack at 5000 K, held it at 3200 K for 4.5 ps, cooled it to 1400 K in 9 ps and then to 100 K, and relaxed it. r²SCAN at 500 eV (PAW, Γ point, dipole correction) then relaxed it for up to 12 steps, towards 0.12 eV/Å. Atoms tagged 0 stayed where the potentials put them, and those tagged 2 moved as one body. The undoped stacks' and crystalline oxides' values were calculated beforehand in the DFT code, with the same PAW files. A threshold shift is the vacuum step of a blank, which is the same stack with a layer of HfO₂, less this stack's.", "check_against_measurements": "This method missed its check: for six elements, differences between mean shifts were 0.32 V off, where 0.25 was allowed and predicting no change gives 0.44. That supports a large change's direction, and not its size. The other quantities are unchecked. No measured shift was compared for Ba. No measured shift was compared for Ga.", "limits": "There is no silicon channel, gate metal or fixed charge, and the layer was put at the interface by hand. The potentials have no explicit long-range electrostatics. PET-MAD's energies favour large dipoles more than r²SCAN's do, so it probably exaggerates differences between layers. The slab's free faces can set its gap. The melt's height is fixed by an assumed volume for each oxide, which the added thickness mostly repeats.", "note": "This is one small glass. Its step scatters from glass to glass by 0.6 to 1.2 V, depending on the layer, so only the mean of many is a prediction. A state's shares are as the DFT code divides it among the atoms, and another division would give other shares.", "zero_of_the_shifts": "The blank only adds HfO₂ to HfO₂, which should shift nothing, yet its vacuum step lies 0.26 ± 0.05 V from that of the stack with no layer, for an unknown cause. So the zero of these shifts is unsure by about that much, and those from the blank were mostly more negative than the measured ones.", "threshold_shift_of_all_cells_V": {"mean": -0.39, "standard_error": 0.079, "cells": 128, "mean_from_the_stack_with_no_layer": -0.126}, "r2SCAN": {"vacuum_step_hafnia_less_silica_eV": -0.738, "slab_gap_eV": 4.046, "highest_filled_state_shares": {"Si": 0.0, "O": 0.95, "Hf": 0.04, "Ga": 0.0, "Ba": 0.0}, "lowest_empty_state_shares": {"Si": 0.05, "O": 0.61, "Hf": 0.07, "Ga": 0.24, "Ba": 0.03}, "threshold_shift_V": -1.354, "largest_force_left_eV_per_angstrom": 0.079, "dopants": {"Ba": {"effective_coordination_number": 6.51, "oxygen_bond_angstrom": 2.799, "share_of_its_oxygens_on_Si": 0.57, "share_of_its_oxygens_on_Hf": 0.43}, "Ga": {"effective_coordination_number": 3.94, "oxygen_bond_angstrom": 1.861, "share_of_its_oxygens_on_Si": 0.44, "share_of_its_oxygens_on_Hf": 0.39}}, "Si_O_Si_bridges": 43, "oxygens_on_one_Si": 10, "O_O_bonds": 0}, "structure_from_the_learned_potentials": {"cell_angstrom": [10.5, 10.5, 29.0], "elements": "Si O Si Si Si O O O O Si O O Si O O O O O Si O O Si O O Si Si O Si O Si O O O O Si O O Si O Si O O O Si Si O Si Si Si O Si O O O Si O O O O O O O O Si O O O O O Si O O O Hf Hf Hf Hf Hf Hf O Hf O Hf O O O O O Hf Hf O O O O Hf O O O Hf O O O O O Hf O O O O Hf Hf Hf Hf O O O O O O O O Hf O Hf O O O Hf O O O O Hf O O O O Hf O Hf O O Hf O Ga Ga O O O Ga Ga Ga O Ga O O O Ba Ba O O O O", "tags": "1111011000111011111000110010011000100100011110010011110001100100001101111212212111112121222112222111121212112122121122111121122111221122222212221111111111111111111", "positions_angstrom": [[9.483, 8.546, 12.016], [9.681, 10.155, 11.857], [6.117, 9.498, 11.174], [2.255, 7.21, 9.572], [8.864, 7.868, 6.402], [9.119, 2.093, 12.22], [1.573, 5.866, 10.249], [5.533, 2.681, 6.74], [7.373, 4.471, 6.1], [2.384, 2.802, 8.955], [7.167, 6.467, 17.989], [8.995, 4.114, 10.532], [4.649, 3.612, 11.027], [10.433, 10.126, 8.631], [4.818, 10.235, 10.552], [8.802, 1.253, 9.822], [9.147, 7.922, 10.521], [2.964, 1.46, 9.674], [7.945, 7.597, 9.471], [9.747, 3.645, 5.451], [7.304, 3.575, 8.544], [9.928, 2.061, 5.831], [2.621, 7.028, 13.148], [7.182, 0.188, 11.521], [4.35, 5.27, 8.86], [6.373, 3.944, 7.25], [2.41, 8.266, 10.777], [0.784, 9.171, 7.618], [3.167, 4.187, 8.74], [1.582, 4.372, 10.888], [8.367, 8.205, 13.126], [6.188, 0.344, 5.721], [8.029, 0.079, 7.566], [1.421, 7.861, 8.304], [9.477, 3.672, 12.034], [2.064, 2.247, 7.492], [4.922, 0.519, 8.074], [5.321, 3.12, 13.896], [10.311, 8.581, 6.482], [8.949, 4.845, 6.232], [3.718, 6.763, 8.939], [0.401, 8.008, 12.508], [5.765, 8.667, 12.495], [8.441, 4.609, 9.103], [4.504, 0.968, 9.588], [1.906, 10.106, 6.935], [2.13, 1.106, 6.359], [8.669, 0.806, 11.364], [5.07, 1.144, 6.574], [5.334, 5.141, 7.591], [5.84, 0.74, 15.18], [2.348, 9.774, 12.957], [5.18, 2.358, 10.144], [7.684, 5.992, 9.569], [7.746, 10.481, 5.961], [3.649, 1.097, 5.775], [9.071, 6.394, 5.727], [5.124, 4.973, 10.257], [5.524, 3.656, 12.351], [9.815, 1.931, 7.46], [0.899, 1.515, 5.36], [7.113, 10.193, 15.072], [9.45, 4.824, 7.79], [9.256, 0.728, 8.399], [8.181, 7.773, 7.887], [7.981, 8.925, 5.521], [3.069, 3.837, 11.373], [3.312, 3.308, 19.092], [8.751, 1.072, 5.244], [2.02, 8.316, 12.388], [6.68, 8.444, 10.03], [1.089, 3.291, 9.766], [2.14, 8.927, 19.215], [7.092, 9.162, 23.327], [6.624, 5.681, 16.13], [8.842, 6.578, 22.228], [5.34, 1.326, 22.226], [3.75, 5.151, 19.672], [5.34, 6.575, 22.23], [1.607, 7.454, 15.971], [6.959, 5.271, 19.637], [7.704, 9.367, 17.814], [9.097, 2.366, 18.222], [2.539, 3.149, 16.642], [1.839, 10.457, 23.697], [0.193, 0.946, 17.899], [0.095, 5.169, 21.749], [1.797, 6.045, 20.046], [0.091, 9.164, 23.328], [1.84, 6.576, 22.233], [0.087, 10.418, 21.744], [1.775, 0.973, 20.088], [0.461, 3.377, 18.831], [3.589, 10.414, 21.742], [0.091, 3.912, 23.33], [7.092, 2.439, 21.938], [1.838, 2.763, 23.754], [5.282, 6.387, 20.138], [8.734, 7.814, 18.441], [5.458, 9.174, 19.446], [8.782, 6.391, 20.136], [8.842, 8.013, 23.755], [3.14, 6.013, 17.882], [5.34, 10.454, 23.699], [7.145, 10.318, 19.49], [0.092, 7.695, 21.938], [5.315, 4.408, 17.305], [5.623, 3.842, 19.758], [8.839, 10.455, 23.703], [3.778, 10.096, 19.664], [8.842, 1.327, 22.228], [3.591, 9.162, 23.326], [0.122, 10.164, 19.564], [1.84, 8.016, 23.756], [5.304, 1.131, 20.087], [5.944, 4.367, 14.688], [7.093, 10.412, 21.742], [3.59, 7.688, 21.941], [8.481, 5.447, 15.836], [10.38, 6.304, 18.09], [4.518, 10.38, 14.763], [5.229, 2.335, 18.344], [0.09, 2.446, 21.935], [1.947, 2.069, 18.276], [6.3, 7.203, 14.935], [7.092, 7.689, 21.939], [8.838, 5.204, 23.7], [1.552, 7.414, 17.918], [9.093, 1.096, 19.985], [8.563, 4.049, 19.165], [5.341, 2.762, 23.752], [3.587, 5.162, 21.746], [10.403, 5.087, 19.649], [5.569, 1.647, 16.462], [7.088, 5.163, 21.744], [3.59, 2.439, 21.939], [5.339, 5.204, 23.702], [3.589, 3.911, 23.33], [8.842, 2.763, 23.756], [1.838, 1.328, 22.224], [3.619, 0.864, 18.111], [5.341, 8.014, 23.753], [7.091, 3.91, 23.328], [1.84, 5.206, 23.709], [2.139, 3.253, 14.808], [3.608, 4.681, 16.685], [7.198, 1.634, 18.406], [9.282, 2.688, 16.203], [3.284, 5.024, 14.943], [6.765, 8.726, 14.07], [1.938, 6.247, 14.651], [3.004, 0.562, 14.064], [0.556, 4.103, 12.093], [9.49, 4.18, 15.078], [8.773, 4.387, 13.28], [1.519, 1.474, 14.638], [8.868, 9.05, 20.024], [6.673, 6.0, 12.541], [9.875, 0.12, 15.422], [10.444, 8.825, 17.928], [0.785, 4.603, 14.771], [6.231, 1.801, 13.983], [3.762, 2.567, 13.962]]}, "structure_after_r2SCAN": {"cell_angstrom": [10.5, 10.5, 29.0], "elements": "Si O Si Si Si O O O O Si O O Si O O O O O Si O O Si O O Si Si O Si O Si O O O O Si O O Si O Si O O O Si Si O Si Si Si O Si O O O Si O O O O O O O O Si O O O O O Si O O O Hf Hf Hf Hf Hf Hf O Hf O Hf O O O O O Hf Hf O O O O Hf O O O Hf O O O O O Hf O O O O Hf Hf Hf Hf O O O O O O O O Hf O Hf O O O Hf O O O O Hf O O O O Hf O Hf O O Hf O Ga Ga O O O Ga Ga Ga O Ga O O O Ba Ba O O O O", "tags": "1111011000111011111000110010011000100100011110010011110001100100001101111212212111112121222112222111121212112122121122111121122111221122222212221111111111111111111", "positions_angstrom": [[9.579, 8.552, 11.966], [9.75, 10.152, 11.743], [6.172, 9.511, 11.197], [2.27, 7.224, 9.573], [8.864, 7.868, 6.402], [9.2, 2.083, 12.205], [1.592, 5.878, 10.253], [5.533, 2.681, 6.74], [7.373, 4.471, 6.1], [2.384, 2.802, 8.955], [7.522, 6.494, 17.99], [9.009, 4.11, 10.543], [4.692, 3.622, 11.042], [10.433, 10.126, 8.631], [4.871, 10.236, 10.553], [8.789, 1.275, 9.806], [9.244, 7.881, 10.485], [2.976, 1.457, 9.671], [7.997, 7.588, 9.478], [9.747, 3.645, 5.451], [7.304, 3.575, 8.544], [9.928, 2.061, 5.831], [2.697, 6.998, 13.105], [7.23, 0.204, 11.545], [4.35, 5.27, 8.86], [6.373, 3.944, 7.25], [2.461, 8.287, 10.765], [0.784, 9.171, 7.618], [3.167, 4.187, 8.74], [1.626, 4.385, 10.893], [8.446, 8.21, 13.053], [6.188, 0.344, 5.721], [8.029, 0.079, 7.566], [1.421, 7.861, 8.304], [9.536, 3.663, 12.034], [2.064, 2.247, 7.492], [4.922, 0.519, 8.074], [5.502, 3.149, 13.897], [10.311, 8.581, 6.482], [8.949, 4.845, 6.232], [3.718, 6.763, 8.939], [0.496, 8.061, 12.506], [5.829, 8.684, 12.523], [8.45, 4.599, 9.111], [4.519, 0.967, 9.595], [1.906, 10.106, 6.935], [2.13, 1.106, 6.359], [8.715, 0.812, 11.349], [5.07, 1.144, 6.574], [5.334, 5.141, 7.591], [6.073, 0.775, 15.162], [2.517, 9.753, 12.996], [5.193, 2.354, 10.154], [7.705, 5.989, 9.577], [7.746, 10.481, 5.961], [3.649, 1.097, 5.775], [9.071, 6.394, 5.727], [5.143, 4.972, 10.243], [5.606, 3.682, 12.338], [9.815, 1.931, 7.46], [0.899, 1.515, 5.36], [7.324, 10.21, 15.038], [9.45, 4.824, 7.79], [9.256, 0.728, 8.399], [8.181, 7.773, 7.887], [7.981, 8.925, 5.521], [3.108, 3.84, 11.384], [3.673, 3.362, 19.109], [8.751, 1.072, 5.244], [2.121, 8.323, 12.391], [6.759, 8.458, 10.062], [1.107, 3.301, 9.778], [2.518, 8.982, 19.211], [7.475, 9.202, 23.352], [6.876, 5.714, 16.146], [9.225, 6.618, 22.253], [5.722, 1.366, 22.25], [4.133, 5.202, 19.683], [5.722, 6.615, 22.254], [1.886, 7.46, 15.982], [7.346, 5.333, 19.667], [8.106, 9.435, 17.814], [9.46, 2.417, 18.273], [2.808, 3.181, 16.667], [2.221, 10.496, 23.721], [0.554, 0.981, 17.94], [0.478, 5.209, 21.774], [2.17, 6.104, 20.056], [0.474, 9.204, 23.353], [2.222, 6.616, 22.257], [0.47, 10.458, 21.769], [2.155, 1.004, 20.117], [0.82, 3.404, 18.901], [3.971, 10.453, 21.766], [0.474, 3.952, 23.355], [7.474, 2.479, 21.963], [2.221, 2.802, 23.778], [5.66, 6.436, 20.159], [9.102, 7.858, 18.467], [5.839, 9.231, 19.464], [9.163, 6.449, 20.158], [9.225, 8.053, 23.78], [3.498, 6.05, 17.879], [5.722, 10.494, 23.723], [7.51, 10.372, 19.512], [0.474, 7.734, 21.962], [5.603, 4.41, 17.274], [6.001, 3.915, 19.721], [9.221, 10.495, 23.727], [4.152, 10.145, 19.687], [9.224, 1.366, 22.252], [3.974, 9.202, 23.351], [0.494, 10.2, 19.599], [2.223, 8.056, 23.781], [5.681, 1.183, 20.11], [6.145, 4.404, 14.666], [7.475, 10.452, 21.767], [3.972, 7.728, 21.965], [8.716, 5.457, 15.808], [10.748, 6.335, 18.109], [4.732, 10.421, 14.783], [5.587, 2.375, 18.349], [0.473, 2.486, 21.96], [2.303, 2.11, 18.323], [6.498, 7.225, 14.953], [7.474, 7.729, 21.964], [9.22, 5.244, 23.724], [1.915, 7.445, 17.932], [9.46, 1.139, 20.017], [8.937, 4.115, 19.172], [5.723, 2.802, 23.777], [3.97, 5.201, 21.771], [10.778, 5.135, 19.676], [5.898, 1.678, 16.461], [7.471, 5.203, 21.769], [3.972, 2.479, 21.963], [5.721, 5.244, 23.727], [3.972, 3.951, 23.354], [9.225, 2.803, 23.78], [2.22, 1.368, 22.249], [3.988, 0.925, 18.14], [5.724, 8.053, 23.777], [7.474, 3.95, 23.352], [2.223, 5.245, 23.734], [2.348, 3.246, 14.852], [3.893, 4.702, 16.669], [7.562, 1.685, 18.425], [9.572, 2.702, 16.246], [3.491, 5.03, 14.938], [6.889, 8.752, 14.06], [2.13, 6.231, 14.661], [3.191, 0.556, 14.088], [0.601, 4.117, 12.09], [9.701, 4.161, 15.075], [8.876, 4.36, 13.311], [1.717, 1.465, 14.683], [9.225, 9.09, 20.044], [6.81, 6.007, 12.536], [10.1, 0.06, 15.583], [10.808, 8.86, 17.952], [0.99, 4.589, 14.764], [6.427, 1.834, 13.951], [3.957, 2.564, 13.998]]}, "run_times": ["melt and quench of 2 cells with the learned potential PET-MAD, 64 runs (163 atoms): 2,168 to 7,586 s each on 4 vCPUs (AMD EPYC, Intel Xeon).", "r²SCAN relaxation, 128 runs (163 atoms): 116 to 710 s each on 16 vCPUs (AMD EPYC, Intel Xeon).", "HSE06 single point, 4 runs (163 atoms): 454 to 679 s each on 16 vCPUs (AMD EPYC)."]}